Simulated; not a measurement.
{"formula": "Cs4Mg3H10", "space_group": "Cmce", "property": "Bader charges", "method": {"name": "r²SCAN, with Bader's analysis of the density", "program": "our DFT code", "known_error": "In our tests on over 100 crystals, our DFT code's and VASP's mean charges of an element differed by 0.01 e in the median, and by about 0.3 e at most, in perchlorates, where our DFT code's match a calculation with all the electrons."}, "notes": ["A Bader charge is not an oxidation state: in a salt it's usually smaller, and in an alloy it also counts how the atoms share the space.", "Our own script averages the atoms' charges, and gives any maximum of the density on a bond between two like atoms of a non-metal or metalloid to those atoms.", "The remaining notes are on the crystal's structure and ground state.", "The measured crystal that matches it was made under high pressure, and may be only metastable at normal pressure.", "The gap in r²SCAN is typically 20 to 30% too narrow, by our tests."], "values": {"mean_charges_e": {"Cs": 0.78, "Mg": 1.65, "H": -0.81}, "mean_basin_volumes_Å3": {"Cs": 37.5, "Mg": 6.0, "H": 14.6}}, "structure": {"cell": {"a": 6.236, "b": 14.729, "c": 13.708}, "sites": [["Cs", "8f", 0, 0.0464, 0.3609], ["Cs", "8f", 0, 0.2459, 0.1056], ["Mg", "4a", 0, 0, 0], ["Mg", "8f", 0, 0.1168, 0.8441], ["H", "8e", 0.25, 0.3918, 0.25], ["H", "8f", 0, 0.0235, 0.1416], ["H", "8f", 0, 0.2448, 0.8535], ["H", "16g", 0.2056, 0.0945, 0.9603]], "relaxed_in": "r²SCAN", "starting_structure": "a calculated one from the Materials Project"}, "ground_state": {"method": "r²SCAN", "program": "our DFT code", "energy_above_hull_meV_per_atom": 0, "magnetic_order": "none"}, "run_times": {"this_property": ["Our DFT code, r²SCAN single point with Bader charges (34 atoms, 80 k-points): 13 s on 16 vCPUs (AMD EPYC)."]}}